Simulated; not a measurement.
{"subject": "Diffusion of Mo along the coincidence interface of Rh(111) with β-Si3N4(0001)", "series": ["Solutes and the host's own atoms diffusing along the coincidence interface of Rh(111) with β-Si3N4(0001), in which the moving element changes", "Diffusion of Mo along interfaces of Rh (fcc), in which the liner or cap changes"], "method": "Plane-wave PAW r²SCAN, at a cutoff of 510 eV, with no spin–orbit coupling, zero-point energy, tunnelling or entropy. The periodic cell has 293 sites and one defect, 13.4 Å from its images. Its size is fixed, as are the atoms at its second interface, 10.7 Å away through the Rh and 12.0 Å on the other side. The perfect crystal's cell has 108 sites, and meshes that are about as dense. A learned potential proposed the defect's forms and the hops between them, some of several atoms at once, from 4.4 Å into the Rh, where heights are negative, to 1.0 Å beyond the interface. The guest wasn't tried on the sites of the Si3N4 or inside that, where it may lie lower. An optimiser of ours then relaxed on r²SCAN's forces the forms that might be lowest, and the forms and saddles of the lowest routes, aiming at 0.03 eV/Å, on 2 k-points and with a Gaussian smearing of 0.25 eV. Those runs had no spin. It passed by those of the host's hops that the potential, corrected by the case's DFT results, put about 0.3 eV or more under their route's top. Hops in which atoms pass from site to site in a ring round the cell were left out. Each relaxed hop was traced from end to end, in steps that move no atom by more than about 1 Å, so a short one may have no points but its ends and its top. No frequencies were calculated. Each energy is a single point on 19 k-points, with a search for lower electronic states, extrapolated from a smearing of 0.15 eV. There the program solves a few k-points and interpolates to the rest, and the search's trials take a coarser mesh. The other methods are such single points on r²SCAN's deciding structures, on 19 k-points, scaled to their own volume of Rh: PBEsol (480 eV, lengths × 0.9943) and RPBE (480 eV, lengths × 1.0142). Lengths, charges and moments are r²SCAN's. A route is a chain of hops that carries Mo on without end, at least partly along the named direction, and its migration barrier is its highest point over that defect's lowest form. A guest and its vacancy or extra atom travel together, within about half the cell's width, so routes on which they part are left out. Each activation energy counts from the lowest state in its own cell, so where the interface binds the mover it can have a higher one than the crystal and still carry more. An activation energy adds the cost of forming that defect from the lowest state of Mo in the same cell, with the host's atoms taken from or given to the perfect crystal.", "known_errors": "In random cases without a gap, a second search, twice as hard and on another potential, changed the easiest direction's value by 0.03 eV on average (2% of the mean value), and by over 0.1 eV in 4 of 32, and the other direction's by 0.02 eV on average (1% of the mean value), and by over 0.1 eV in 3 of 32. In tests, mostly of metals' grain boundaries, a new search in a cell of about twice the area changed the easiest direction's value by 0.15 eV on average (8% of the mean value), and by over 0.1 eV in 7 of 12, and the other direction's by 0.13 eV on average (6% of the mean value), and by over 0.1 eV in 3 of 11. One ordered boundary or interface at 0 K isn't a real one, which is more disordered and has many routes.", "lab_check": "This sort missed its lab check, of activation energies along wires' interfaces. Differences between liners or caps were off by 0.39 eV, or 128% of their measured size. Real liners and caps are often amorphous, and ours are crystals.", "clean_interface": {"method": "r²SCAN", "surface_cells_of_wire_and_partner": [25, 3], "angle_between_their_shortest_lattice_vectors_deg": 30.0, "wire_strain_percent": 0, "partner_principal_strains_percent": [2.0, 2.0], "wire_thickness_A": 10.7, "partner_thickness_A": 12.0, "wire_atoms_in_a_full_layer": 25, "wire_atoms_added_at_the_interface": 0, "wires_outer_layers": [{"atoms": 25, "spacing_from_the_partners_first_layer_A": 1.95}], "pairs_across_the_interface": {"Rh-N": {"shortest_A": 2.08, "within_2.56_A": {"pairs_per_nm2": 11.5, "mean_A": 2.2}}, "Rh-Si": {"shortest_A": 2.26, "within_3.04_A": {"pairs_per_nm2": 19.2, "mean_A": 2.67}}}, "work_of_separation_J_m2": 2.5, "work_of_parting_one_layer_within_the_wire_J_m2": 3.88, "found_by": "learned potentials' searches over translations and the number of the wire's atoms, with the lowest forms relaxed in r²SCAN. The orientation and termination were chosen, and the interface was kept sharp."}, "in_the_perfect_crystal": [{"defect": "Mo on a site", "searched": {"PET-MAD": {"starts": 5, "forms": 1}, "r²SCAN": {"forms": 1}}, "forms": [{"form": "A", "Mo": {"neighbours_A": {"Rh": [2.67, 2.67, 2.67, 2.67, 2.67, 2.67, 2.67, 2.67, 2.67, 2.67, 2.67, 2.67]}, "next_atom_beyond_those_A": 3.8, "Voronoi_volume_A3": 13.5, "from_the_nearest_Rh_site_A": 0.0, "Bader_charge_e": 1.08}, "over_the_lowest_form_eV": {"r²SCAN": 0.0}}], "lowest_form_over_the_lowest_state_of_Mo_here_eV": {"r²SCAN": 0.0, "PBEsol": 0.0, "RPBE": 0.0}}, {"defect": "Mo in place of Rh, with one Rh vacancy", "searched": {"PET-MAD": {"starts": 20, "forms": 6, "paths": 12}, "r²SCAN": {"forms": 3, "paths": 2}}, "forms": [{"form": "A", "Mo": {"neighbours_A": {"Rh": [2.65, 2.65, 2.65, 2.65, 2.67, 2.67, 2.68, 2.69, 2.69, 2.69, 2.69, 2.72]}, "next_atom_beyond_those_A": 3.77, "Voronoi_volume_A3": 13.5, "from_the_nearest_Rh_site_A": 0.04, "Bader_charge_e": 1.09}, "emptiest_Rh_site_before_it_was_emptied": {"neighbours_A": {"Rh": [2.69, 2.69, 2.69, 2.69, 2.69, 2.69, 2.69, 2.69, 2.69, 2.69, 2.69, 2.69]}, "next_atom_beyond_those_A": 3.8, "Voronoi_volume_A3": 13.7}, "nearest_atom_to_that_site_now_A": 2.64, "Mo_to_that_A": 5.33, "over_the_lowest_form_eV": {"r²SCAN": 0.0}}, {"form": "B", "Mo": {"neighbours_A": {"Rh": [2.67, 2.67, 2.67, 2.67, 2.67, 2.67, 2.67, 2.67, 2.67, 2.67, 2.67, 2.68]}, "next_atom_beyond_those_A": 3.8, "Voronoi_volume_A3": 13.5, "from_the_nearest_Rh_site_A": 0.0, "Bader_charge_e": 1.09}, "emptiest_Rh_site_before_it_was_emptied": {"neighbours_A": {"Rh": [2.69, 2.69, 2.69, 2.69, 2.69, 2.69, 2.69, 2.69, 2.69, 2.69, 2.69, 2.69]}, "next_atom_beyond_those_A": 3.8, "Voronoi_volume_A3": 13.7}, "nearest_atom_to_that_site_now_A": 2.63, "Mo_to_that_A": 7.11, "over_the_lowest_form_eV": {"r²SCAN": 0.04}}, {"form": "C", "Mo": {"neighbours_A": {"Rh": [2.62, 2.62, 2.62, 2.62, 2.67, 2.67, 2.68, 2.7, 2.7, 2.7, 2.7]}, "next_atom_beyond_those_A": 3.74, "Voronoi_volume_A3": 14.3, "from_the_nearest_Rh_site_A": 0.05, "Bader_charge_e": 1.08}, "emptiest_Rh_site_before_it_was_emptied": {"neighbours_A": {"Rh": [2.69, 2.69, 2.69, 2.69, 2.69, 2.69, 2.69, 2.69, 2.69, 2.69, 2.69, 2.69]}, "next_atom_beyond_those_A": 3.8, "Voronoi_volume_A3": 13.7}, "nearest_atom_to_that_site_now_A": 2.63, "Mo_to_that_A": 2.64, "over_the_lowest_form_eV": {"r²SCAN": 0.15}}], "lowest_form_over_the_lowest_state_of_Mo_here_eV": {"r²SCAN": 1.73, "PBEsol": 1.97, "RPBE": 1.63}, "main_hops": [{"hop": 1, "between_forms": ["C", "C"], "atoms_that_move_A": [["Mo", 2.59]], "Mo_at_the_top": {"neighbours_A": {"Rh": [2.42, 2.42, 2.42, 2.43, 2.91, 2.91, 2.93, 2.93]}, "next_atom_beyond_those_A": 3.53, "Voronoi_volume_A3": 16.9, "Bader_charge_e": 1.09}, "top_over_its_two_ends_eV": {"r²SCAN": [2.05, 2.05]}, "top_over_the_lowest_form_eV": {"r²SCAN": 2.2}}], "lowest_route_in_any_direction": {"hops_in_a_repeat": 4, "repeat_A": 2.69, "highest_hop": 1, "migration_barrier_eV": {"r²SCAN": 2.2, "PBEsol": 2.26, "RPBE": 2.06}}}, {"defect": "Mo as an interstitial, or on a site beside an interstitial Rh atom", "not_calculated": "The learned potential put this defect's forms, and any routes that it found, over 1 eV above another's."}], "at_the_interface": [{"defect": "Mo on a site", "searched": {"PET-MAD": {"starts": 34, "forms": 18}, "r²SCAN": {"forms": 8}}, "forms": [{"form": "A", "Mo": {"height_A": -3.1, "neighbours_A": {"Rh": [2.57, 2.59, 2.61, 2.64, 2.64, 2.66, 2.68, 2.69, 2.7, 2.73, 2.77, 2.8]}, "next_atom_beyond_those_A": 3.75, "Voronoi_volume_A3": 13.5, "from_the_nearest_Rh_site_A": 0.07, "Bader_charge_e": 1.1}, "over_the_lowest_form_eV": {"r²SCAN": 0.0}}, {"form": "B", "Mo": {"height_A": -3.2, "neighbours_A": {"Rh": [2.65, 2.65, 2.65, 2.67, 2.67, 2.67, 2.67, 2.67, 2.67, 2.69, 2.69, 2.7]}, "next_atom_beyond_those_A": 3.75, "Voronoi_volume_A3": 13.5, "from_the_nearest_Rh_site_A": 0.03, "Bader_charge_e": 1.11}, "over_the_lowest_form_eV": {"r²SCAN": 0.0}}, {"form": "C", "Mo": {"height_A": -0.88, "neighbours_A": {"N": [2.03]}, "next_atom_beyond_those_A": 2.58, "Voronoi_volume_A3": 13.8, "from_the_nearest_Rh_site_A": 0.06, "Bader_charge_e": 1.26}, "over_the_lowest_form_eV": {"r²SCAN": 0.07}}], "lowest_form_over_the_lowest_state_of_Mo_here_eV": {"r²SCAN": 0.0, "PBEsol": 0.0, "RPBE": 0.0}}, {"defect": "Mo in place of Rh, with one Rh vacancy", "searched": {"PET-MAD": {"starts": 292, "forms": 292, "paths": 386}, "r²SCAN": {"forms": 22, "paths": 11, "further_tops_looked_at": 15}}, "forms": [{"form": "A", "Mo": {"height_A": -3.09, "neighbours_A": {"Rh": [2.54, 2.58, 2.6, 2.63, 2.65, 2.65, 2.68, 2.68, 2.7, 2.75, 2.78, 2.79]}, "next_atom_beyond_those_A": 3.74, "Voronoi_volume_A3": 13.4, "from_the_nearest_Rh_site_A": 0.11, "Bader_charge_e": 1.11}, "emptiest_Rh_site_before_it_was_emptied": {"height_A": -1.06, "neighbours_A": {"N": [2.18], "Si": [2.34]}, "next_atom_beyond_those_A": 2.64, "Voronoi_volume_A3": 13.1}, "nearest_atom_to_that_site_now_A": 2.07, "Mo_to_that_A": 4.54, "over_the_lowest_form_eV": {"r²SCAN": 0.0}}, {"form": "B", "Mo": {"height_A": -3.08, "neighbours_A": {"Rh": [2.55, 2.66, 2.66, 2.67, 2.67, 2.68, 2.68, 2.69, 2.7, 2.71, 2.72, 2.75]}, "next_atom_beyond_those_A": 3.7, "Voronoi_volume_A3": 13.6, "from_the_nearest_Rh_site_A": 0.12, "Bader_charge_e": 1.11}, "emptiest_Rh_site_before_it_was_emptied": {"height_A": -1.06, "neighbours_A": {"N": [2.18], "Si": [2.34]}, "next_atom_beyond_those_A": 2.64, "Voronoi_volume_A3": 13.1}, "nearest_atom_to_that_site_now_A": 2.1, "Mo_to_that_A": 4.4, "over_the_lowest_form_eV": {"r²SCAN": 0.04}}, {"form": "C", "Mo": {"height_A": -0.95, "neighbours_A": {"N": [2.07]}, "next_atom_beyond_those_A": 2.5, "Voronoi_volume_A3": 14.3, "from_the_nearest_Rh_site_A": 0.16, "Bader_charge_e": 1.25}, "emptiest_Rh_site_before_it_was_emptied": {"height_A": -0.9, "neighbours_A": {"N": [2.47], "Si": [2.49], "Rh": [2.64, 2.64, 2.67, 2.71, 2.71, 2.73, 2.74, 2.78, 2.81]}, "next_atom_beyond_those_A": 3.33, "Voronoi_volume_A3": 15.0}, "nearest_atom_to_that_site_now_A": 2.31, "Mo_to_that_A": 2.76, "over_the_lowest_form_eV": {"r²SCAN": 0.61}}, {"form": "D", "Mo": {"height_A": -0.12, "neighbours_A": {"N": [2.0, 2.14], "Rh": [2.3, 2.35], "Si": [2.62]}, "next_atom_beyond_those_A": 2.99, "Voronoi_volume_A3": 15.2, "from_the_nearest_Rh_site_A": 1.42, "Bader_charge_e": 1.44}, "emptiest_Rh_site_before_it_was_emptied": {"height_A": -0.85, "neighbours_A": {"N": [2.11]}, "next_atom_beyond_those_A": 2.63, "Voronoi_volume_A3": 14.3}, "nearest_atom_to_that_site_now_A": 1.81, "Mo_to_that_A": 1.81, "over_the_lowest_form_eV": {"r²SCAN": 2.31}}], "lowest_form_over_the_lowest_state_of_Mo_here_eV": {"r²SCAN": 0.7, "PBEsol": 0.7, "RPBE": 0.7}, "main_hops": [{"hop": 1, "between_forms": ["D", "C"], "atoms_that_move_A": [["Mo", 1.87]], "Mo_at_the_top": {"height_A": -0.41, "neighbours_A": {"N": [2.06], "Rh": [2.3, 2.36]}, "next_atom_beyond_those_A": 2.64, "Voronoi_volume_A3": 16.2, "Bader_charge_e": 1.32}, "top_over_its_two_ends_eV": {"r²SCAN": [0.29, 1.99]}, "top_over_the_lowest_form_eV": {"r²SCAN": 2.6}}], "lowest_route_along_[-101]": {"hops_in_a_repeat": 31, "repeat_A": {"[-101]": 13.44, "[1-21]": 0.0}, "highest_hop": 1, "migration_barrier_eV": {"r²SCAN": 2.6, "PBEsol": 2.72, "RPBE": 2.47}}, "lowest_route_along_[1-21]": {"hops_in_a_repeat": 31, "repeat_A": {"[-101]": 6.72, "[1-21]": 11.64}, "highest_hop": 1, "migration_barrier_eV": {"r²SCAN": 2.6, "PBEsol": 2.72, "RPBE": 2.47}}}, {"defect": "Mo as an interstitial, or on a site beside an interstitial Rh atom", "not_calculated": "The learned potential put this defect's forms, and any routes that it found, over 1 eV above another's."}], "result": {"in the perfect crystal": {"carried_in_r²SCAN_by": "Mo in place of Rh, with one Rh vacancy", "activation_energy_eV": {"r²SCAN": 3.93, "PBEsol": 4.23, "RPBE": 3.69}}, "along [-101]": {"carried_in_r²SCAN_by": "Mo in place of Rh, with one Rh vacancy", "activation_energy_eV": {"r²SCAN": 3.29, "PBEsol": 3.42, "RPBE": 3.17}}, "along [1-21]": {"carried_in_r²SCAN_by": "Mo in place of Rh, with one Rh vacancy", "activation_energy_eV": {"r²SCAN": 3.29, "PBEsol": 3.42, "RPBE": 3.17}}, "segregation_energy_eV_negative_if_bound": {"r²SCAN": -0.23, "PBEsol": -0.24, "RPBE": -0.23}, "easiest_top_over_the_lowest_state_in_the_perfect_crystal_eV": {"r²SCAN": 3.06, "PBEsol": 3.18, "RPBE": 2.93}, "easiest_direction_less_the_perfect_crystal_eV": {"r²SCAN": -0.64, "PBEsol": -0.81, "RPBE": -0.52}, "agreement": "The methods agree on the sign. In r²SCAN, PBEsol and RPBE the activation energy is lower along the interface. They span 0.29 eV, or 36% of the largest.", "with_the_segregation_energy_counted": {"about": "That difference plus the segregation energy is the change in the activation energy of the flux of Mo, while it's dilute and in equilibrium with the perfect crystal. A strongly bound one soon fills its sites, and then gains less.", "easiest_direction_less_the_perfect_crystal_eV": {"r²SCAN": -0.87, "PBEsol": -1.05, "RPBE": -0.75}, "agreement": "The methods agree on the sign. In r²SCAN, PBEsol and RPBE that flux has a lower activation energy along the interface. They span 0.30 eV, or 29% of the largest."}, "log10_rates": {"about": "The common logarithm of (kT/h) exp(−E/kT), per second, with that activation energy as E. The prefactor is assumed, and entropies and correlation are left out, so it may be off by a few powers of ten.", "at_100_C": {"easiest direction": {"r²SCAN": -31.5, "PBEsol": -33.3, "RPBE": -29.9, "spread": 3.4}, "perfect crystal": {"r²SCAN": -40.2, "PBEsol": -44.2, "RPBE": -36.9, "spread": 7.3}}, "at_400_C": {"easiest direction": {"r²SCAN": -11.5, "PBEsol": -12.5, "RPBE": -10.6, "spread": 1.9}, "perfect crystal": {"r²SCAN": -16.3, "PBEsol": -18.5, "RPBE": -14.5, "spread": 4.0}}}}, "structures": {"of": "Mo in place of Rh, with one Rh vacancy, at the interface, relaxed in r²SCAN", "cell_A": [[13.4368, 0.0, 0.0], [-6.7184, 11.6366, 0.0], [0.0, 0.0, 22.7301]], "interface_at_z_A": 11.37, "symbols": "Si Si Si N N N N Si Si Si N N N N Si Si Si N N N N Si Si Si N N N N Si Si Si N N N N Si Si Si N N N N Rh Rh Rh Rh Rh Rh Rh Rh Rh Rh Rh Rh Rh Rh Rh Rh Rh Rh Rh Rh Rh Rh Rh Rh Rh Si Si Si N N N N Si Si Si N N N N Si Si Si N N N N Si Si Si N N N N Si Si Si N N N N Si Si Si N N N N Si Si Si N N N N Si Si Si N N N N Si Si Si N N N N Si Si Si N N N N Si Si Si N N N N Si Si Si N N N N Si Si Si N N N N Si Si Si N N N N Si Si Si N N N N Si Si Si N N N N Si Si Si N N N N Si Si Si N N N N Rh Rh Rh Rh Rh Rh Rh Rh Rh Rh Rh Rh Rh Rh Rh Rh Rh Rh Rh Rh Rh Rh Rh Rh Rh Rh Rh Rh Rh Rh Rh Rh Rh Rh Rh Rh Rh Rh Rh Rh Rh Rh Rh Rh Rh Rh Rh Rh Rh Rh Rh Rh Rh Rh Rh Rh Rh Rh Rh Rh Rh Rh Rh Rh Rh Rh Rh Rh Rh Rh Rh Rh Rh Rh Rh Rh Rh Rh Rh Rh Rh Rh Rh Rh Rh Rh Rh Rh Rh Rh Rh Rh Rh Rh Rh Rh Rh Rh Mo", "lowest_form_A": [[5.54, 6.32, 21.01], [5.15, 9.35, 21.0], [2.75, 7.55, 20.96], [4.5, 7.74, 21.07], [11.21, 1.06, 20.9], [6.91, 1.42, 20.9], [2.03, 9.16, 20.9], [-1.2, 10.26, 21.0], [5.16, 1.6, 20.96], [-4.02, 11.43, 21.01], [-2.27, 11.63, 21.07], [4.49, 4.95, 20.89], [0.19, 5.29, 20.89], [2.04, 1.4, 20.89], [-1.2, 2.49, 20.96], [-1.53, 5.52, 21.01], [9.48, 3.67, 21.0], [-2.23, 3.91, 21.07], [-2.25, 8.87, 20.9], [6.88, 9.14, 20.9], [8.8, 5.27, 20.9], [7.87, 1.4, 22.33], [1.57, 10.0, 22.33], [10.71, 0.25, 22.33], [8.96, 0.0, 22.29], [2.17, 6.68, 22.28], [6.59, 6.1, 22.42], [4.6, 10.22, 22.42], [1.18, 5.32, 22.3], [1.52, 2.25, 22.3], [4.01, 4.08, 22.3], [2.24, 3.88, 22.2], [-4.73, 10.64, 22.42], [-0.17, 10.3, 22.42], [4.7, 2.54, 22.28], [7.78, 9.15, 22.37], [8.34, 6.04, 22.37], [-2.68, 8.09, 22.37], [-4.48, 7.76, 22.28], [9.01, 2.75, 22.42], [-0.16, 2.42, 22.28], [-1.86, 6.54, 22.42], [-5.71, 11.63, 1.37], [-0.47, 2.35, 1.54], [-1.8, 4.59, 1.66], [-3.11, 6.84, 1.65], [-4.36, 9.4, 1.65], [3.65, 0.03, 1.66], [2.27, 2.32, 1.72], [0.87, 4.64, 1.72], [-0.51, 6.89, 1.37], [-1.77, 9.26, 1.48], [-0.43, 11.61, 1.4], [4.92, 2.31, 1.54], [3.58, 4.69, 1.72], [2.26, 6.99, 1.54], [0.9, 9.22, 1.62], [8.96, 0.0, 1.68], [7.53, 2.38, 1.62], [6.22, 4.76, 1.37], [4.87, 7.02, 1.66], [3.6, 9.34, 1.4], [11.73, 0.05, 1.62], [10.27, 2.33, 1.4], [8.9, 4.66, 1.48], [7.47, 7.04, 1.65], [6.3, 9.36, 1.48], [5.51, 6.3, 12.3], [4.97, 9.38, 12.13], [2.58, 7.39, 12.34], [4.36, 7.66, 12.2], [11.14, 1.2, 12.35], [6.74, 1.36, 12.4], [1.99, 8.99, 12.36], [-1.21, 10.04, 12.35], [5.05, 1.52, 12.39], [-4.05, 11.36, 12.3], [-2.27, 11.48, 12.39], [4.55, 4.86, 12.33], [0.11, 5.25, 12.3], [2.08, 1.36, 12.27], [-1.24, 2.56, 12.35], [-1.62, 5.56, 12.33], [9.29, 3.63, 12.32], [11.05, 3.94, 12.39], [-2.3, 8.73, 12.35], [6.76, 9.23, 12.16], [8.58, 5.22, 12.25], [7.84, 1.36, 13.68], [1.51, 9.97, 13.67], [10.65, 0.18, 13.64], [8.9, -0.04, 13.6], [2.17, 6.6, 13.8], [6.44, 6.36, 13.76], [4.62, 10.19, 13.67], [1.14, 5.2, 13.71], [1.52, 2.24, 13.67], [3.94, 4.03, 13.7], [2.2, 3.84, 13.6], [-4.59, 10.55, 13.74], [-0.23, 10.12, 13.76], [4.58, 2.41, 13.8], [7.8, 9.16, 13.62], [8.15, 6.13, 13.68], [-2.85, 7.91, 13.73], [-4.59, 7.74, 13.61], [8.84, 2.79, 13.76], [-0.22, 2.47, 13.75], [-2.1, 6.33, 13.8], [5.45, 6.32, 15.18], [5.12, 9.35, 15.12], [2.68, 7.54, 15.18], [4.42, 7.73, 15.13], [11.17, 0.98, 15.13], [6.89, 1.38, 15.18], [1.97, 9.14, 15.16], [-1.25, 10.17, 15.18], [5.14, 1.56, 15.2], [-4.05, 11.41, 15.17], [4.42, -0.05, 15.15], [4.45, 4.87, 15.16], [0.16, 5.26, 15.17], [1.96, 1.38, 15.14], [-1.25, 2.41, 15.17], [-1.59, 5.45, 15.2], [9.39, 3.66, 15.17], [11.14, 3.84, 15.15], [-2.31, 8.76, 15.17], [6.87, 9.18, 15.12], [8.66, 5.27, 15.13], [7.88, 1.39, 16.6], [1.49, 10.0, 16.59], [10.67, 0.16, 16.58], [8.92, -0.02, 16.58], [2.19, 6.7, 16.63], [6.45, 6.31, 16.62], [4.67, 10.19, 16.59], [1.16, 5.27, 16.6], [1.49, 2.24, 16.58], [3.96, 4.04, 16.6], [2.2, 3.85, 16.58], [-4.54, 10.58, 16.62], [-0.26, 10.17, 16.62], [4.68, 2.44, 16.63], [7.86, 9.15, 16.57], [8.2, 6.13, 16.59], [-2.78, 7.92, 16.62], [-4.53, 7.74, 16.58], [8.9, 2.83, 16.62], [-0.26, 2.41, 16.6], [-2.05, 6.32, 16.64], [5.5, 6.33, 18.08], [5.16, 9.35, 18.05], [2.7, 7.55, 18.06], [4.45, 7.74, 18.08], [11.19, 1.0, 18.03], [6.92, 1.42, 18.05], [1.98, 9.16, 18.04], [-1.23, 10.2, 18.07], [5.16, 1.59, 18.07], [-4.02, 11.42, 18.07], [4.45, -0.02, 18.08], [4.48, 4.89, 18.04], [0.19, 5.3, 18.05], [1.97, 1.39, 18.03], [-1.23, 2.44, 18.05], [-1.56, 5.48, 18.09], [9.43, 3.68, 18.07], [-2.26, 3.86, 18.08], [-2.26, 8.77, 18.05], [6.91, 9.18, 18.03], [8.69, 5.28, 18.04], [7.92, 1.42, 19.48], [1.51, 10.02, 19.48], [10.7, 0.18, 19.48], [8.95, -0.01, 19.51], [2.22, 6.72, 19.5], [6.5, 6.31, 19.52], [4.69, 10.2, 19.52], [1.19, 5.3, 19.48], [1.51, 2.26, 19.47], [3.98, 4.06, 19.48], [2.23, 3.87, 19.49], [-4.52, 10.59, 19.53], [-0.24, 10.21, 19.52], [4.7, 2.45, 19.5], [7.89, 9.16, 19.48], [8.24, 6.14, 19.48], [-2.75, 7.95, 19.5], [-4.5, 7.75, 19.51], [8.95, 2.84, 19.52], [-0.24, 2.44, 19.48], [-2.02, 6.35, 19.54], [-4.45, 10.89, 3.81], [0.91, 1.55, 3.78], [-0.45, 3.85, 3.83], [-1.76, 6.21, 3.8], [-3.07, 8.54, 3.75], [-1.75, 10.89, 3.78], [3.65, 1.57, 3.82], [2.26, 3.89, 3.88], [0.9, 6.23, 3.75], [-0.43, 8.54, 3.82], [0.92, 10.86, 3.82], [6.31, 1.54, 3.7], [4.97, 3.9, 3.78], [3.58, 6.26, 3.84], [2.27, 8.58, 3.69], [3.63, 10.87, 3.79], [8.98, 1.57, 3.8], [7.63, 3.9, 3.82], [6.27, 6.22, 3.8], [4.94, 8.56, 3.81], [6.31, 10.88, 3.8], [11.64, 1.56, 3.69], [10.32, 3.87, 3.81], [8.94, 6.2, 3.76], [7.64, 8.59, 3.75], [-3.08, 10.11, 5.97], [2.27, 0.82, 5.97], [0.91, 3.14, 6.02], [-0.39, 5.46, 5.96], [-1.75, 7.78, 5.96], [-0.4, 10.1, 6.03], [4.99, 0.81, 5.98], [3.62, 3.12, 6.03], [2.29, 5.48, 6.03], [0.95, 7.8, 5.98], [2.27, 10.1, 5.98], [7.65, 0.82, 5.95], [6.31, 3.11, 6.0], [4.96, 5.45, 5.98], [3.62, 7.81, 6.0], [4.98, 10.09, 5.99], [10.34, 0.78, 5.96], [9.0, 3.13, 6.01], [7.64, 5.45, 5.98], [6.31, 7.79, 5.98], [-5.78, 10.12, 5.98], [13.01, 0.8, 5.98], [11.68, 3.09, 5.99], [10.33, 5.45, 5.97], [-4.44, 7.78, 5.89], [-1.75, 9.37, 8.18], [3.61, 0.06, 8.1], [2.27, 2.38, 8.18], [0.94, 4.72, 8.19], [-0.37, 7.05, 8.13], [6.33, 0.08, 8.16], [4.95, 2.41, 8.28], [3.64, 4.72, 8.23], [2.26, 7.07, 8.24], [3.62, 9.34, 8.2], [9.01, 0.02, 8.15], [7.71, 2.39, 8.24], [6.32, 4.66, 8.15], [4.97, 7.04, 8.16], [6.33, 9.3, 8.19], [4.99, 11.6, 8.18], [10.4, 2.34, 8.17], [9.04, 4.7, 8.18], [7.7, 7.02, 8.13], [-4.45, 9.28, 8.14], [0.91, 0.04, 8.16], [-0.38, 2.36, 8.28], [-1.71, 4.68, 8.1], [-3.12, 7.03, 8.15], [-0.44, 8.64, 10.39], [-1.79, 11.05, 10.32], [3.61, 1.75, 10.51], [2.32, 3.97, 10.33], [0.93, 6.28, 10.63], [2.2, 8.69, 10.32], [0.94, 10.95, 10.33], [6.45, 1.65, 10.38], [5.01, 3.99, 10.52], [3.68, 6.32, 10.4], [3.75, 10.74, 10.4], [9.09, 1.62, 10.4], [7.72, 3.97, 10.5], [6.4, 6.24, 10.2], [7.67, 8.49, 10.43], [6.39, 10.74, 10.5], [11.74, 1.41, 10.35], [10.54, 3.87, 10.29], [9.06, 6.23, 10.46], [-3.07, 8.56, 10.45], [-4.44, 10.83, 10.16], [1.0, 1.52, 10.48], [-0.24, 3.89, 10.55], [-1.74, 6.28, 10.19], [0.87, 9.39, 8.28]], "top_of_the_easiest_route_A": [[5.54, 6.32, 21.01], [5.15, 9.35, 21.0], [2.75, 7.55, 20.96], [4.5, 7.74, 21.07], [11.21, 1.06, 20.9], [6.91, 1.42, 20.9], [2.03, 9.16, 20.9], [-1.2, 10.26, 21.0], [5.16, 1.6, 20.96], [-4.02, 11.43, 21.01], [-2.27, 11.63, 21.07], [4.49, 4.95, 20.89], [0.19, 5.29, 20.89], [2.04, 1.4, 20.89], [-1.2, 2.49, 20.96], [-1.53, 5.52, 21.01], [9.48, 3.67, 21.0], [-2.23, 3.91, 21.07], [-2.25, 8.87, 20.9], [6.88, 9.14, 20.9], [8.8, 5.27, 20.9], [7.87, 1.4, 22.33], [1.57, 10.0, 22.33], [10.71, 0.25, 22.33], [8.96, 0.0, 22.29], [2.17, 6.68, 22.28], [6.59, 6.1, 22.42], [4.6, 10.22, 22.42], [1.18, 5.32, 22.3], [1.52, 2.25, 22.3], [4.01, 4.08, 22.3], [2.24, 3.88, 22.2], [-4.73, 10.64, 22.42], [-0.17, 10.3, 22.42], [4.7, 2.54, 22.28], [7.78, 9.15, 22.37], [8.34, 6.04, 22.37], [-2.68, 8.09, 22.37], [-4.48, 7.76, 22.28], [9.01, 2.75, 22.42], [-0.16, 2.42, 22.28], [-1.86, 6.54, 22.42], [-5.71, 11.63, 1.37], [-0.47, 2.35, 1.54], [-1.8, 4.59, 1.66], [-3.11, 6.84, 1.65], [-4.36, 9.4, 1.65], [3.65, 0.03, 1.66], [2.27, 2.32, 1.72], [0.87, 4.64, 1.72], [-0.51, 6.89, 1.37], [-1.77, 9.26, 1.48], [-0.43, 11.61, 1.4], [4.92, 2.31, 1.54], [3.58, 4.69, 1.72], [2.26, 6.99, 1.54], [0.9, 9.22, 1.62], [8.96, 0.0, 1.68], [7.53, 2.38, 1.62], [6.22, 4.76, 1.37], [4.87, 7.02, 1.66], [3.6, 9.34, 1.4], [11.73, 0.05, 1.62], [10.27, 2.33, 1.4], [8.9, 4.66, 1.48], [7.47, 7.04, 1.65], [6.3, 9.36, 1.48], [5.64, 6.34, 12.31], [5.27, 9.5, 12.32], [2.92, 7.56, 12.37], [4.66, 7.83, 12.37], [11.33, 1.17, 12.39], [6.77, 1.37, 12.4], [2.3, 9.18, 12.36], [-0.97, 10.11, 12.24], [5.08, 1.52, 12.38], [-3.99, 11.38, 12.31], [-2.21, 11.44, 12.38], [4.49, 5.03, 12.27], [0.09, 5.5, 12.29], [2.11, 1.38, 12.28], [-1.09, 2.53, 12.3], [-1.7, 5.47, 12.35], [9.29, 3.69, 12.31], [11.1, 3.85, 12.37], [-1.8, 8.56, 12.21], [6.99, 9.31, 12.26], [8.76, 5.32, 12.34], [7.89, 1.4, 13.68], [1.64, 10.05, 13.69], [10.74, 0.25, 13.68], [9.0, 0.04, 13.63], [2.26, 6.73, 13.76], [6.57, 6.36, 13.78], [4.75, 10.29, 13.76], [1.2, 5.34, 13.67], [1.59, 2.31, 13.68], [3.98, 4.11, 13.66], [2.23, 3.94, 13.55], [-4.46, 10.61, 13.78], [-0.1, 10.17, 13.74], [4.63, 2.48, 13.76], [7.97, 9.21, 13.69], [8.3, 6.22, 13.72], [-2.64, 7.94, 13.66], [-4.41, 7.82, 13.61], [8.88, 2.85, 13.75], [-0.14, 2.54, 13.76], [-2.1, 6.31, 13.8], [5.54, 6.35, 15.18], [5.22, 9.39, 15.17], [2.76, 7.6, 15.2], [4.5, 7.78, 15.15], [11.23, 1.05, 15.17], [6.95, 1.43, 15.17], [2.07, 9.21, 15.18], [-1.15, 10.22, 15.15], [5.21, 1.63, 15.18], [-3.95, 11.48, 15.19], [4.52, 0.01, 15.14], [4.5, 4.92, 15.14], [0.23, 5.35, 15.14], [2.04, 1.44, 15.15], [-1.18, 2.47, 15.17], [-1.53, 5.48, 15.2], [9.44, 3.7, 15.17], [11.2, 3.87, 15.16], [-2.17, 8.79, 15.12], [6.97, 9.2, 15.14], [8.75, 5.32, 15.18], [7.93, 1.43, 16.6], [1.55, 10.05, 16.6], [10.73, 0.2, 16.6], [8.98, 0.02, 16.59], [2.24, 6.75, 16.62], [6.51, 6.33, 16.63], [4.74, 10.24, 16.62], [1.21, 5.32, 16.59], [1.54, 2.29, 16.59], [4.0, 4.09, 16.59], [2.25, 3.9, 16.57], [-4.47, 10.63, 16.62], [-0.2, 10.21, 16.62], [4.72, 2.48, 16.62], [7.94, 9.19, 16.6], [8.27, 6.16, 16.61], [-2.71, 7.96, 16.58], [-4.46, 7.78, 16.58], [8.95, 2.87, 16.62], [-0.2, 2.46, 16.62], [-1.99, 6.36, 16.64], [5.53, 6.35, 18.08], [5.2, 9.38, 18.07], [2.74, 7.58, 18.07], [4.49, 7.77, 18.08], [11.22, 1.04, 18.05], [6.95, 1.45, 18.04], [2.01, 9.18, 18.05], [-1.19, 10.23, 18.06], [5.2, 1.62, 18.06], [-3.98, 11.45, 18.08], [4.49, 0.01, 18.08], [4.51, 4.92, 18.04], [0.23, 5.33, 18.04], [2.01, 1.42, 18.04], [-1.19, 2.47, 18.06], [-1.52, 5.5, 18.09], [9.46, 3.7, 18.07], [-2.23, 3.89, 18.08], [-2.21, 8.8, 18.04], [6.95, 9.2, 18.04], [8.73, 5.3, 18.06], [7.93, 1.43, 19.48], [1.53, 10.04, 19.48], [10.71, 0.19, 19.48], [8.96, 0.01, 19.51], [2.24, 6.73, 19.49], [6.51, 6.32, 19.53], [4.71, 10.22, 19.52], [1.2, 5.31, 19.48], [1.53, 2.27, 19.48], [4.0, 4.07, 19.47], [2.24, 3.88, 19.49], [-4.5, 10.61, 19.53], [-0.22, 10.22, 19.52], [4.71, 2.46, 19.49], [7.91, 9.18, 19.49], [8.26, 6.15, 19.5], [-2.73, 7.97, 19.48], [-4.47, 7.76, 19.51], [8.97, 2.85, 19.52], [-0.22, 2.46, 19.49], [-2.0, 6.36, 19.53], [-4.48, 10.87, 3.8], [0.87, 1.53, 3.77], [-0.48, 3.83, 3.83], [-1.79, 6.19, 3.79], [-3.11, 8.52, 3.75], [-1.78, 10.86, 3.8], [3.62, 1.55, 3.83], [2.23, 3.87, 3.88], [0.87, 6.22, 3.77], [-0.46, 8.51, 3.82], [0.87, 10.84, 3.8], [6.28, 1.52, 3.69], [4.94, 3.87, 3.76], [3.55, 6.24, 3.82], [2.24, 8.54, 3.69], [3.57, 10.84, 3.81], [8.94, 1.55, 3.8], [7.59, 3.88, 3.8], [6.24, 6.2, 3.79], [4.89, 8.54, 3.8], [6.26, 10.86, 3.83], [11.6, 1.54, 3.69], [10.29, 3.85, 3.8], [8.92, 6.18, 3.74], [7.59, 8.57, 3.75], [-3.15, 10.07, 5.96], [2.21, 0.78, 5.95], [0.86, 3.09, 6.02], [-0.44, 5.42, 5.96], [-1.79, 7.73, 5.99], [-0.48, 10.07, 6.0], [4.93, 0.78, 6.0], [3.57, 3.08, 6.02], [2.23, 5.44, 6.02], [0.86, 7.74, 6.02], [2.2, 10.06, 5.96], [7.6, 0.77, 5.97], [6.26, 3.08, 5.97], [4.91, 5.4, 5.95], [3.54, 7.75, 5.99], [4.92, 10.06, 5.99], [10.3, 0.75, 5.95], [8.95, 3.1, 5.98], [7.6, 5.42, 5.96], [6.26, 7.76, 5.95], [-5.83, 10.09, 5.98], [12.96, 0.77, 6.0], [11.62, 3.06, 5.98], [10.28, 5.42, 5.96], [-4.5, 7.75, 5.87], [-1.81, 9.31, 8.2], [3.52, 0.01, 8.1], [2.2, 2.31, 8.18], [0.89, 4.66, 8.17], [-0.42, 6.98, 8.28], [0.84, 9.31, 8.2], [6.25, 0.01, 8.18], [4.89, 2.33, 8.27], [3.58, 4.65, 8.17], [2.23, 6.98, 8.26], [3.55, 9.26, 8.16], [8.94, -0.05, 8.15], [7.62, 2.33, 8.16], [6.25, 4.61, 8.12], [4.91, 6.93, 8.08], [6.26, 9.26, 8.18], [4.91, 11.53, 8.23], [10.3, 2.25, 8.16], [8.98, 4.65, 8.18], [7.64, 6.99, 8.12], [-4.48, 9.26, 8.15], [0.84, 0.01, 8.15], [-0.46, 2.32, 8.3], [-1.77, 4.63, 8.09], [-3.2, 7.02, 8.09], [-1.93, 11.03, 10.28], [3.51, 1.72, 10.54], [2.23, 3.88, 10.3], [1.74, 8.45, 10.49], [0.7, 10.83, 10.43], [6.35, 1.62, 10.37], [4.94, 3.98, 10.49], [3.29, 6.12, 10.52], [4.8, 8.34, 10.27], [3.48, 10.69, 10.38], [8.93, 1.48, 10.32], [7.67, 3.86, 10.38], [6.34, 6.16, 10.16], [7.58, 8.48, 10.45], [6.24, 10.75, 10.48], [11.55, 1.32, 10.37], [10.45, 3.72, 10.3], [8.9, 6.21, 10.51], [-3.02, 8.56, 10.44], [-4.56, 10.81, 10.2], [0.86, 1.51, 10.57], [-0.26, 4.1, 10.52], [-2.04, 6.14, 10.15], [-0.03, 7.06, 10.96]]}, "run_times": ["search for forms and paths on the learned potential PET-MAD, 19 runs (107 to 293 atoms): 2 to 2,682 s each on 8 vCPUs (AMD EPYC, Intel Xeon).", "search for forms and paths on the learned potential PET-MAD, 2 runs (292 to 294 atoms): 15,268 to 27,741 s each on 16 vCPUs (AMD EPYC).", "force constants on the learned potential PET-MAD, from which DFT's optimiser starts, 16 runs (292 to 293 atoms): 106 to 663 s each on 8 vCPUs (AMD EPYC, Intel Xeon).", "r²SCAN relaxations of forms, paths and saddles in the DFT code, 19 runs (292 to 293 atoms): 17 to 160 s each on one H100.", "r²SCAN single point, with a search for lower electronic states, in the DFT code, 14 runs (107 to 293 atoms): 37 to 150 s each on one H100.", "PBEsol stresses of the perfect crystal, for its lattice, in the DFT code (1 atoms): 6 s on 16 vCPUs (AMD EPYC).", "PBEsol single point, with a search for lower electronic states, in the DFT code, 9 runs (107 to 293 atoms): 22 to 59 s each on one H100.", "RPBE stresses of the perfect crystal, for its lattice, in the DFT code (1 atoms): 5 s on 16 vCPUs (AMD EPYC).", "RPBE single point, with a search for lower electronic states, in the DFT code, 9 runs (107 to 293 atoms): 24 to 62 s each on one H100.", "r²SCAN single point, with a search for lower electronic states, in the DFT code (293 atoms): 112 s on one H200.", "PBEsol single point, with a search for lower electronic states, in the DFT code, 2 runs (108 to 293 atoms): 21 to 47 s each on one H200.", "RPBE single point, with a search for lower electronic states, in the DFT code, 2 runs (108 to 293 atoms): 22 to 56 s each on one H200.", "r²SCAN relaxations of forms, paths and saddles in the DFT code, 6 runs (107 to 108 atoms): 284 to 749 s each on 8 vCPUs (AMD EPYC 9755)."]}